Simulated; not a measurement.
{"formula": "Li2BaSiO4", "space_group": "P6_3cm", "property": "orbital make-up of the electronic states", "method": {"name": "r²SCAN, with Löwdin's projections of the states", "program": "our DFT code", "known_error": "In our tests on 61 crystals, our DFT code and VASP agreed within 0.05 eV on a centre and 1 point on a share nine times in ten, but another choice of orbitals often changes a share by 10 to 60% of itself, and typically moves a centre by 0.1 eV, or by 0.3 for an early metal's d and 0.7 for a metal's p."}, "notes": ["Our DFT code projects the states on free atoms' orbitals, made orthogonal by Löwdin's method, and our own script averages over energy, so counts and shares are approximate.", "A shell's centre is the mean energy of the middle 80% of its filled states, over all its element's atoms, and its marks are the means around their 10% and 90% points. Its count includes its share of the bonds, so a formally empty shell has one too.", "What a shell has below the lowest energy that is counted, as in the 2s bands of N, O and F, is left out, so its count can be short.", "Energies are from the valence-band top, and states are counted down to −12 eV, or −17 for Ba 5p. A shell may have gaps between its marks, so its centre is a mean and needn't be a level. Weight in a distant band can pull a mark far out, and the centre too.", "The shares of the highest filled and the lowest empty state are means over any states that are degenerate with them. Those within 0.3 eV can differ, since a flatter band nearby can outweigh that state.", "The empty d shell of Ba is projected on for the shares, and not for the counts.", "The d shell of Ba is wide enough to take in part of the neighbours' states, so its weight in the filled states can be too high.", "These states are calculated without spin–orbit coupling, which would split Ba 5p.", "The remaining notes are on the crystal's structure and ground state.", "The gap in r²SCAN is typically 20 to 30% too narrow, by our tests."], "caution": "Some of these results are doubtful; see the notes after them.", "values": {"filled_shells": {"Ba 5p": {"electrons_per_atom": 5.9, "centre_eV": -10.44, "lower_mark_eV": -10.6, "upper_mark_eV": -9.4}, "Si 3p": {"electrons_per_atom": 0.9, "centre_eV": -3.58, "lower_mark_eV": -4.3, "upper_mark_eV": -2.4}, "O 2p": {"electrons_per_atom": 5.3, "centre_eV": -2.04, "lower_mark_eV": -4.4, "upper_mark_eV": -0.5}}, "shares_within_0.3_eV_of_the_valence_band_top_percent": {"O 2p": 95, "Ba 5d": 1, "the rest": 4}, "shares_within_0.3_eV_of_the_conduction_band_bottom_percent": {"Ba 5d": 12, "O 2p": 4, "the rest": 84}, "shares_of_the_highest_filled_state_percent": {"O 2p": 98, "Ba 5d": 1, "the rest": 1}, "shares_of_the_lowest_empty_state_percent": {"Ba 5d": 9, "O 2p": 2, "the rest": 89}}, "structure": {"cell": {"a": 8.101, "c": 10.581}, "sites": [["Li", "6c", 0.2262, 0, 0], ["Li", "6c", 0.2671, 0, 0.3615], ["Ba", "6c", 0.4265, 0, 0.6486], ["Si", "2a", 0, 0, 0.2327], ["Si", "4b", "1/3", "2/3", 0.4022], ["O", "2a", 0, 0, 0.391], ["O", "4b", "1/3", "2/3", 0.2481], ["O", "6c", 0.1926, 0, 0.1859], ["O", "12d", 0.2241, 0.4462, 0.9529]], "relaxed_in": "r²SCAN", "starting_structure": "a measured one from the Crystallography Open Database"}, "ground_state": {"method": "r²SCAN", "program": "our DFT code", "energy_above_hull_meV_per_atom": 0, "magnetic_order": "none"}, "notes_on_the_results": {"notes": ["The highest energy at which Ba 5p holds most of the states is −10.16 eV, and the next band begins 4.40 eV above that.", "The rest of the states lies in shells that aren't named, such as most elements' outer s, or in no orbital, as between the atoms. At the conduction-band bottom it is so large that the named shells are a poor description. Most metals' empty p shells aren't projected on, so their neighbours' counts and shares take in part of that weight."]}, "run_times": {"this_property": ["Our DFT code, r²SCAN single point with density of states, 2 runs (48 atoms, 48 k-points, 384-point k-mesh for the density of states): 91 to 93 s each on 16 vCPUs (AMD EPYC).", "Of these, the runs added for the analysis of the shells (methods run: r²SCAN) used 25 vCPU-minutes.", "Of these, the runs added for the analysis of the band edges (methods run: r²SCAN) used 24 vCPU-minutes.", "A calculation may also rest on runs that weren't added for it."]}}